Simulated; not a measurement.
{"formula": "BaGe7P12", "space_group": "R-3", "property": "effective masses", "method": {"name": "r²SCAN without spin–orbit coupling or phonons, as the bare bands' conductivity masses, averaged over each edge's carriers at 300 K", "program": "The DFT code and BoltzTraP2 26.3.1", "known_error": "In our tests against HSE06 with spin–orbit coupling, r²SCAN's mean masses were 8% off for the electrons of 12 semiconductors and 13% off for the holes of nine, which were mostly too light."}, "notes": ["A carrier's mass is the harmonic mean over directions.", "The distance to the next band is the least at one k-point, among the states within 0.1 eV of the edge.", "Coordinates of k are in the reciprocal axes of the conventional cell.", "The remaining notes are on the crystal's structure and ground state.", "The gap in r²SCAN is typically 20 to 30% too narrow, by our tests."], "structure": {"cell": {"a": 12.728, "c": 9.342}, "sites": [["Ba", "3a", 0, 0, 0], ["Ge", "3b", 0, 0, 0.5], ["Ge", "18f", 0.0296, 0.4284, 0.0463], ["P", "18f", 0.0047, 0.5701, 0.7061], ["P", "18f", 0.067, 0.8945, 0.6816]], "relaxed_in": "r²SCAN", "starting_structure": "a calculated one from the Open Quantum Materials Database"}, "values": {"electron_mass_mₑ": 0.83, "electron_masses_by_direction_mₑ": {"in the ab plane": 1.0, "along c": 0.6}, "electron_density_of_states_mass_mₑ": 3.8, "effective_density_of_conduction_states_at_300_K_per_cm3": 1.9e+20, "conduction_bottom_at": "near k = (0.83, −0.4, 0.34)", "distance_to_the_next_conduction_band_eV": 0.19, "hole_mass_mₑ": 0.56, "hole_masses_by_direction_mₑ": {"in the ab plane": 0.57, "along c": 0.54}, "hole_density_of_states_mass_mₑ": 1.2, "effective_density_of_valence_states_at_300_K_per_cm3": 3.1e+19, "valence_top_at": "zone-boundary point k = (0.5, 0, 0.5)", "distance_to_the_next_valence_band_eV": 0.45}, "ground_state": {"method": "r²SCAN", "program": "dft", "energy_above_hull_meV_per_atom": 0, "magnetic_order": "none"}, "run_times": {"this_property": ["r²SCAN single point with band energies, 6 runs (20 atoms, 3×3×3 k-mesh): from 5 s (bands at 30 k-points) to 57 s (bands at 320 k-points) on 16 vCPUs (AMD EPYC), summing to 3.1 min.", "r²SCAN single point with band energies (20 atoms, 3×3×3 k-mesh, bands at 1 k-point): 9 s on 4 vCPUs (AMD EPYC).", "BoltzTraP2, band interpolation and Boltzmann transport (20 atoms, 5 bands, 551 irreducible k-points): 23 s on 4 vCPUs (AMD EPYC).", "Together these used 52 vCPU-minutes."]}}